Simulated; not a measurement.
{"formula": "K3LiRhO4", "space_group": "C2/c", "property": "Bader charges", "method": {"name": "r²SCAN, with Bader's analysis of the density", "program": "our DFT code", "known_error": "In our tests on over 100 crystals, our DFT code's and VASP's mean charges of an element differed by 0.01 e in the median, and by about 0.3 e at most, in perchlorates, where our DFT code's match a calculation with all the electrons."}, "notes": ["A Bader charge is not an oxidation state: in a salt it's usually smaller, and in an alloy it also counts how the atoms share the space.", "Our own script averages the atoms' charges, and gives any maximum of the density on a bond between two like atoms of a non-metal or metalloid to those atoms.", "The remaining notes are on the crystal's structure and ground state.", "r²SCAN can choose the wrong magnetic order, or give one to a crystal that really has none."], "caution": "The crystal's structure or ground state is in some doubt; see the notes after the results.", "structure": {"cell": {"a": 10.67, "b": 9.595, "c": 5.847, "beta": 104.56}, "sites": [["K", "4e", 0, 0.0955, 0.25], ["K", "8f", 0.1551, 0.4106, 0.4771], ["Li", "4e", 0, 0.7696, 0.25], ["Rh", "4c", 0.25, 0.25, 0], ["O", "8f", 0.0892, 0.3234, 0.0304], ["O", "8f", 0.1573, 0.1381, 0.741]], "relaxed_in": "r²SCAN", "starting_structure": "a calculated one from the Open Quantum Materials Database"}, "values": {"mean_charges_e": {"K": 0.83, "Li": 0.88, "Rh": 1.26, "O": -1.16}, "mean_basin_volumes_Å3": {"K": 19.2, "Li": 2.8, "Rh": 17.9, "O": 16.6}}, "ground_state": {"method": "r²SCAN", "program": "our DFT code", "energy_above_hull_meV_per_atom": 0, "magnetic_order": "antiferromagnetic"}, "notes_on_the_results": {"notes": ["The remaining notes are on the crystal's structure and ground state.", "Without a U, the gap in r²SCAN of a compound with moments on an open d shell can be several times too narrow.", "The ground state leaves out spin–orbit coupling, which is strong on Rh, and can change or remove the moments, and with them the order and any gap."]}, "run_times": {"this_property": ["Our DFT code, r²SCAN single point with Bader charges (36 atoms, 72 k-points, spin-polarised): 29 s on 16 vCPUs (AMD EPYC)."]}}